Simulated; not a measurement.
{"formula": "Ta2Cr3Al", "space_group": "R-3m", "property": "orbital make-up of the electronic states", "method": {"name": "r²SCAN, with Löwdin's projections of the states", "program": "our DFT code", "known_error": "In our tests on 61 crystals, our DFT code and VASP agreed within 0.05 eV on a centre and 1 point on a share nine times in ten, but another choice of orbitals often changes a share by 10 to 60% of itself, and typically moves a centre by 0.1 eV, or by 0.3 for an early metal's d and 0.7 for a metal's p."}, "notes": ["Our DFT code projects the states on free atoms' orbitals, made orthogonal by Löwdin's method, and our own script averages over energy, so counts and shares are approximate.", "A shell's centre is the mean energy of the middle 80% of its filled states, over all its element's atoms, and its marks are the means around their 10% and 90% points. Its count includes its share of the bonds, so a formally empty shell has one too.", "Energies are from the Fermi level, and states are counted down to −17 eV. A shell may have gaps between its marks, so its centre is a mean and needn't be a level. Weight in a distant band can pull a mark far out, and the centre too.", "Densities of states are of both spins, and are converged to about 5%, except beside narrow peaks and in dips. Those at the Fermi level are averaged over about 0.1 eV, so beside a steep edge they take in its tail.", "The rest of the states lies in shells that aren't named, such as most elements' outer s, or in no orbital, as between the atoms. Most metals' empty p shells aren't projected on, so their neighbours' counts and shares take in part of that weight.", "These states are calculated without spin–orbit coupling, which would split Ta 5d.", "The remaining notes are on the crystal's structure and ground state.", "r²SCAN puts the magnetic metals Cr, Fe and Co too low in energy beside many of their compounds, so one that has been made can seem unstable, most of all where that element is among its competing phases."], "structure": {"cell": {"a": 4.814, "c": 12.539}, "sites": [["Ta", "6c", 0, 0, 0.3779], ["Cr", "9d", 0.5, 0, 0.5], ["Al", "3a", 0, 0, 0]], "relaxed_in": "r²SCAN", "starting_structure": "a calculated one from the Alexandria database"}, "values": {"filled_shells": {"Ta 5d": {"electrons_per_atom": 4.0, "centre_eV": -2.03, "lower_mark_eV": -4.4, "upper_mark_eV": -0.6}, "Cr 3d": {"electrons_per_atom": 5.2, "centre_eV": -1.82, "lower_mark_eV": -3.7, "upper_mark_eV": -0.6}, "Al 3p": {"electrons_per_atom": 2.3, "centre_eV": -3.25, "lower_mark_eV": -5.4, "upper_mark_eV": -1.2}}, "states_at_the_fermi_level_per_eV_per_atom": 0.56, "mean_states_per_eV_per_atom_in_ranges_from_the_fermi_level": {"−1.5 to 0 eV": 1.14, "−0.3 to 0 eV": 0.68, "0 to 0.3 eV": 0.41, "0 to 1.5 eV": 0.89}, "shares_at_the_fermi_level_percent": {"Cr 3d": 51, "Ta 5d": 28, "Al 3p": 4, "the rest": 17}, "states_at_the_fermi_level_per_eV_per_atom_of_its_element": {"Ta 5d": 0.47, "Cr 3d": 0.57, "Al 3p": 0.15}}, "ground_state": {"method": "r²SCAN", "program": "our DFT code", "energy_above_hull_meV_per_atom": 75, "magnetic_order": "none"}, "notes_on_the_results": {"notes": ["Within 1.5 eV of the Fermi level the density of states, per eV and atom and averaged over about 0.1 eV, is highest (1.83) at +1.40 eV. Within 1.5 eV of the Fermi level it is lowest (0.34) at +0.25 eV."]}, "run_times": {"this_property": ["Our DFT code, r²SCAN single point with density of states (6 atoms, 9×9×9 k-mesh, 17×17×17 k-mesh for the density of states): 9 s on 16 vCPUs (AMD EPYC)."]}}